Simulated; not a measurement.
{"material": "amorphous Si₀.₉Be₀.₁O₁.₉ on GaN", "family": "amorphous insulators on GaN and silicon carbide", "design": {"channel": "GaN", "host": "Si", "guest": "Be", "share": 0.1, "nitrogen": 0}, "what": "one cell of amorphous Si₀.₉Be₀.₁O₁.₉", "formula": "Be4O76Si36", "method": "Quenched from the melt with the learned potential PET-MAD, which also gave the vibrations, and relaxed with its cell in r²SCAN (our DFT code). The gap with vibrations is from one snapshot, so its difference from the gap at rest is noisy. A gap is at Γ. It passes over one filled level for every 20 anions, and up to as many empty ones that are spread over fewer than ten atoms. The optical permittivity is from r²SCAN in VASP.", "check_against_measurements": {"summary": "Barriers for holes were compared with 18 photoemission values from three groups, mostly of simple oxides on GaN. A change of insulator within one group's values was 0.63 eV off, against 1.03 eV for predicting no change, but among the metal oxides alone it was hardly better than predicting no change. Barriers for electrons failed the same check (1.6 eV off, no better than no change), and oxynitrides, the interface's own dipole and the other properties are unchecked.", "properties": {"barrier for holes": {"bar": "missed, with an error in a change of 0.63 eV, where 0.5 was allowed and predicting no change gives 1.03", "least_change_taken_as_resolved": "0.65 eV"}}, "failed": {"barrier for electrons": "an error in a change of 1.63 eV, against a bar of 0.50 and 1.60 for predicting no change"}}, "caveats": ["The hybrid's gaps of these glasses can miss those of real films by about 2 eV either way. Silica's is 9.9 eV against a measured 8.9 (Afanas'ev and Stesmans, 2000), and MgO's barriers on GaN are 2.3 eV for holes and 0.1 for electrons, against a measured 1.2 and 2.8 (Supardan and colleagues, 2019)."], "caution": "Some of these results are doubtful; see the notes after them.", "quench_ps": 14.1, "partly_crystallised": false, "density_g_cm3": 2.234, "optical_permittivity_zz": 2.167, "gap_ev": {"r2scan": 5.562, "hse06": 6.674, "dielectric_dependent_pbe0": 9.62, "dielectric_dependent_pbe0_with_vibrations": 9.372}, "cations": {"Be": {"anions_around": 2.75, "median_bond_angstrom": 1.504}, "Si": {"anions_around": 4.0, "median_bond_angstrom": 1.617}}, "largest_force_left_ev_angstrom": 0.027, "structure_from_learned_potential": {"lattice_angstrom": [[11.833, 0.0, 0.0], [0.0, 11.833, 0.0], [0.0, 0.0, 11.833]], "sites_fractional": [["Si", 0.5904, 0.0867, 0.7465], ["O", 0.3034, 0.4788, 0.3771], ["O", 0.2277, 0.2739, 0.4353], ["O", 0.6016, 0.1992, 0.8257], ["O", 0.3457, 0.5954, 0.654], ["O", 0.2514, 0.013, 0.9702], ["Si", 0.8341, 0.7672, 0.9693], ["Be", 0.5228, 0.3188, 0.245], ["O", 0.1782, 0.4801, 0.5616], ["Si", 0.6404, 0.2246, 0.427], ["O", 0.1528, 0.6468, 0.9592], ["O", 0.3715, 0.3745, 0.5661], ["Si", 0.233, 0.3359, 0.0829], ["Si", 0.3386, 0.981, 0.269], ["O", 0.2627, 0.2959, 0.2104], ["O", 0.8092, 0.2725, 0.8391], ["O", 0.5421, 0.4708, 0.0073], ["Si", 0.2056, 0.2142, 0.3036], ["O", 0.86, 0.0001, 0.5277], ["O", 0.5599, 0.7862, 0.4064], ["Si", 0.1686, 0.8056, 0.2132], ["Si", 0.897, 0.3328, 0.7559], ["O", 0.8016, 0.6956, 0.0825], ["O", 0.9917, 0.6733, 0.4419], ["Si", 0.7103, 0.2121, 0.9091], ["Si", 0.1923, 0.7113, 0.8456], ["O", 0.1662, 0.4575, 0.0844], ["O", 0.6522, 0.6568, 0.2476], ["O", 0.9183, 0.4629, 0.7958], ["O", 0.7433, 0.3146, 0.4321], ["O", 0.6824, 0.8861, 0.5525], ["O", 0.7442, 0.0838, 0.9465], ["O", 0.0385, 0.0467, 0.0401], ["O", 0.5562, 0.2733, 0.5249], ["Si", 0.3828, 0.0045, 0.6276], ["Si", 0.4, 0.6101, 0.7799], ["O", 0.2675, 0.8955, 0.1864], ["O", 0.0102, 0.2585, 0.7712], ["O", 0.1859, 0.2182, 0.6501], ["Si", 0.2653, 0.4045, 0.4859], ["Si", 0.2122, 0.5892, 0.0693], ["O", 0.8611, 0.5973, 0.275], ["Si", 0.4307, 0.5077, 0.3301], ["O", 0.308, 0.976, 0.743], ["O", 0.5338, 0.6346, 0.779], ["O", 0.8642, 0.4959, 0.4736], ["Si", 0.665, 0.9678, 0.9402], ["Be", 0.2454, 0.1781, 0.5458], ["O", 0.0447, 0.874, 0.5305], ["O", 0.6817, 0.2984, 0.0137], ["Be", 0.7952, 0.0343, 0.2357], ["Si", 0.821, 0.5543, 0.8269], ["Si", 0.0878, 0.1613, 0.7187], ["Si", 0.6161, 0.5855, 0.6809], ["O", 0.9415, 0.8502, 0.978], ["Si", 0.4097, 0.4717, 0.9828], ["O", 0.5809, 0.2332, 0.3059], ["O", 0.4375, 0.6396, 0.2941], ["Si", 0.2224, 0.9659, 0.8428], ["Si", 0.5412, 0.7278, 0.2783], ["Si", 0.9947, 0.0005, 0.5364], ["O", 0.1916, 0.675, 0.1727], ["Si", 0.2115, 0.602, 0.6216], ["O", 0.0394, 0.0815, 0.4365], ["O", 0.7374, 0.4947, 0.9153], ["O", 0.1581, 0.8456, 0.8447], ["O", 0.3478, 0.5733, 0.0522], ["O", 0.4787, 0.093, 0.6722], ["O", 0.7297, 0.8477, 0.9335], ["O", 0.1468, 0.8028, 0.3467], ["O", 0.6695, 0.0956, 0.4593], ["O", 0.5241, 0.8282, 0.192], ["O", 0.5791, 0.9739, 0.0427], ["O", 0.131, 0.0867, 0.8364], ["O", 0.3301, 0.7117, 0.8397], ["O", 0.7058, 0.0753, 0.672], ["Si", 0.9707, 0.1749, 0.3579], ["O", 0.4652, 0.4253, 0.2282], ["O", 0.7469, 0.5794, 0.715], ["Si", 0.7283, 0.0151, 0.5517], ["Si", 0.8724, 0.6169, 0.4102], ["O", 0.1668, 0.2312, 0.0194], ["O", 0.0735, 0.2125, 0.2729], ["O", 0.6054, 0.6738, 0.5799], ["O", 0.6703, 0.9982, 0.2472], ["O", 0.7761, 0.708, 0.4475], ["O", 0.0572, 0.8537, 0.1555], ["O", 0.7283, 0.4858, 0.1329], ["O", 0.8592, 0.1291, 0.3024], ["O", 0.3073, 0.0709, 0.538], ["O", 0.3752, 0.9068, 0.3729], ["O", 0.5694, 0.4611, 0.6469], ["O", 0.3507, 0.3522, 0.0154], ["O", 0.0263, 0.0571, 0.6569], ["Si", 0.091, 0.7645, 0.4624], ["Si", 0.7622, 0.6105, 0.1815], ["O", 0.2604, 0.0915, 0.3008], ["O", 0.516, 0.48, 0.4351], ["O", 0.4397, 0.8904, 0.5839], ["O", 0.867, 0.6729, 0.8744], ["Si", 0.9717, 0.9321, 0.0851], ["O", 0.589, 0.976, 0.8267], ["Si", 0.6639, 0.7638, 0.4991], ["Si", 0.5056, 0.3971, 0.545], ["Si", 0.8556, 0.3603, 0.4923], ["Be", 0.4493, 0.8643, 0.4614], ["O", 0.8537, 0.3338, 0.6269], ["O", 0.9577, 0.2888, 0.4368], ["O", 0.8626, 0.9644, 0.1516], ["O", 0.3823, 0.4937, 0.8502], ["Si", 0.6729, 0.4359, 0.0182], ["O", 0.1455, 0.6376, 0.7382], ["O", 0.1896, 0.7028, 0.5339], ["Si", 0.5626, 0.9624, 0.1772], ["Si", 0.1456, 0.1029, 0.9829], ["O", 0.4471, 0.0332, 0.204]]}, "structure_after_r2scan": {"lattice_angstrom": [[12.206, 0.018, -0.033], [0.018, 11.266, -0.071], [-0.033, -0.071, 12.232]], "sites_fractional": [["Si", 0.5889, 0.0823, 0.7501], ["O", 0.3066, 0.4875, 0.3799], ["O", 0.2224, 0.2754, 0.4306], ["O", 0.6023, 0.2001, 0.8275], ["O", 0.3389, 0.5901, 0.656], ["O", 0.254, 0.0068, 0.9558], ["Si", 0.8331, 0.7646, 0.9841], ["Be", 0.5295, 0.3126, 0.2513], ["O", 0.1792, 0.4766, 0.5568], ["Si", 0.644, 0.2179, 0.4291], ["O", 0.1557, 0.6514, 0.9536], ["O", 0.3687, 0.3667, 0.5567], ["Si", 0.2366, 0.337, 0.0825], ["Si", 0.3479, 0.9833, 0.2697], ["O", 0.251, 0.298, 0.2085], ["O", 0.8081, 0.2646, 0.8345], ["O", 0.538, 0.4766, 0.0188], ["Si", 0.2014, 0.215, 0.3028], ["O", 0.8568, 0.0061, 0.5425], ["O", 0.5721, 0.7918, 0.4055], ["Si", 0.1684, 0.8137, 0.2179], ["Si", 0.8949, 0.3297, 0.7579], ["O", 0.8098, 0.69, 0.0948], ["O", 0.9964, 0.6648, 0.4282], ["Si", 0.71, 0.2114, 0.9054], ["Si", 0.1909, 0.7085, 0.8393], ["O", 0.1691, 0.4614, 0.0783], ["O", 0.6586, 0.6573, 0.2522], ["O", 0.9036, 0.4659, 0.8006], ["O", 0.7423, 0.3095, 0.4543], ["O", 0.6861, 0.8775, 0.5654], ["O", 0.742, 0.0797, 0.9463], ["O", 0.0454, 0.0457, 0.0242], ["O", 0.5491, 0.2595, 0.5151], ["Si", 0.3859, 0.004, 0.6272], ["Si", 0.3977, 0.6107, 0.7752], ["O", 0.2731, 0.8958, 0.1924], ["O", 0.0103, 0.2614, 0.7749], ["O", 0.1762, 0.2213, 0.6419], ["Si", 0.2665, 0.4065, 0.4805], ["Si", 0.213, 0.5974, 0.0628], ["O", 0.8564, 0.5815, 0.281], ["Si", 0.4315, 0.5064, 0.3337], ["O", 0.3067, 0.9677, 0.7322], ["O", 0.5243, 0.6455, 0.7582], ["O", 0.8582, 0.5017, 0.4864], ["Si", 0.6594, 0.9652, 0.9446], ["Be", 0.2418, 0.1799, 0.5448], ["O", 0.0339, 0.8684, 0.525], ["O", 0.6801, 0.2966, 0.0089], ["Be", 0.7977, 0.0463, 0.2285], ["Si", 0.8048, 0.5559, 0.8317], ["Si", 0.0868, 0.1644, 0.7161], ["Si", 0.6092, 0.5815, 0.6745], ["O", 0.9429, 0.8424, 0.9933], ["Si", 0.4107, 0.4776, 0.9853], ["O", 0.6012, 0.234, 0.3068], ["O", 0.4478, 0.6423, 0.2957], ["Si", 0.2249, 0.9648, 0.8297], ["Si", 0.5501, 0.7316, 0.2804], ["Si", 0.9873, 0.0005, 0.5414], ["O", 0.1851, 0.6812, 0.1656], ["Si", 0.2095, 0.6004, 0.6218], ["O", 0.0311, 0.0822, 0.4443], ["O", 0.7231, 0.5004, 0.9195], ["O", 0.1517, 0.8464, 0.83], ["O", 0.3453, 0.5853, 0.0471], ["O", 0.476, 0.0907, 0.6853], ["O", 0.7263, 0.8433, 0.9574], ["O", 0.1501, 0.802, 0.3482], ["O", 0.6709, 0.0812, 0.4582], ["O", 0.533, 0.8317, 0.1926], ["O", 0.5689, 0.9816, 0.0379], ["O", 0.1392, 0.0914, 0.8281], ["O", 0.3247, 0.7141, 0.8335], ["O", 0.6956, 0.0797, 0.6709], ["Si", 0.9697, 0.1763, 0.3618], ["O", 0.4587, 0.4145, 0.2365], ["O", 0.7312, 0.5769, 0.7236], ["Si", 0.7274, 0.013, 0.5587], ["Si", 0.8742, 0.6153, 0.4094], ["O", 0.1747, 0.2312, 0.014], ["O", 0.0721, 0.2057, 0.2796], ["O", 0.6169, 0.6557, 0.5643], ["O", 0.6751, 0.0105, 0.2274], ["O", 0.7847, 0.7173, 0.4418], ["O", 0.0615, 0.8752, 0.1679], ["O", 0.7236, 0.48, 0.1337], ["O", 0.8592, 0.1313, 0.3095], ["O", 0.3155, 0.0772, 0.5413], ["O", 0.3908, 0.9076, 0.3683], ["O", 0.5601, 0.4511, 0.6441], ["O", 0.3531, 0.3545, 0.0219], ["O", 0.0265, 0.0528, 0.6593], ["Si", 0.0906, 0.7608, 0.4576], ["Si", 0.7637, 0.6045, 0.1884], ["O", 0.2663, 0.0928, 0.3049], ["O", 0.5123, 0.4764, 0.4364], ["O", 0.4447, 0.8887, 0.5775], ["O", 0.8551, 0.6758, 0.8812], ["Si", 0.9764, 0.9403, 0.0867], ["O", 0.5958, 0.966, 0.8274], ["Si", 0.6709, 0.7587, 0.4957], ["Si", 0.4997, 0.3884, 0.5406], ["Si", 0.8555, 0.3593, 0.5014], ["Be", 0.4605, 0.8684, 0.4583], ["O", 0.8634, 0.3268, 0.63], ["O", 0.9546, 0.298, 0.4351], ["O", 0.8712, 0.9869, 0.1444], ["O", 0.3945, 0.4951, 0.854], ["Si", 0.6655, 0.4387, 0.0207], ["O", 0.1459, 0.6281, 0.7366], ["O", 0.1835, 0.705, 0.5374], ["Si", 0.5644, 0.972, 0.1702], ["Si", 0.1511, 0.1003, 0.9715], ["O", 0.4507, 0.0418, 0.2048]]}, "notes_on_the_results": {"known_limit": "Against 12 measured cases on GaN and SiC, ten of this method's conduction edges were within about 0.8 eV, as often high as low. MgO's was about 3 eV too low, and that of an oxide of Al and Ti 1.5 eV too high. So a change in the barrier for electrons between insulators was no better than predicting none. "}, "run_times": ["r²SCAN and HSE06 on the channel's crystal in our DFT code (4 atoms): 11 s on 16 vCPUs (Intel Xeon).", "melt, quench and vibrations of the glass with PET-MAD, 6 runs (116 atoms): 2,391 to 2,605 s each on 4 vCPUs (AMD EPYC).", "r²SCAN relaxation of the glass in our DFT code, 6 runs (116 atoms): 122 to 390 s each on 16 vCPUs (AMD EPYC, Intel Xeon).", "levels of the glass in our DFT code, once with HSE06 and twice with dielectric-dependent PBE0, 6 runs (116 atoms): 245 to 318 s each on 16 vCPUs (AMD EPYC, Intel Xeon).", "melt and quench of the insulator on the channel with PET-MAD, 10 runs (299 atoms): 760 to 2,266 s each on 16 vCPUs (AMD EPYC, Intel Xeon).", "r²SCAN relaxation of the stack in our DFT code, 10 runs (389 atoms): 322 to 597 s each on 16 vCPUs (AMD EPYC, Intel Xeon)."]}